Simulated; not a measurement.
{"formula": "ZrGeO4", "space_group": "I4_1/amd", "property": "Seebeck coefficient against doping and temperature", "of": {"carriers": "electrons"}, "method": {"name": "Boltzmann equation at a constant relaxation time, on HSE06's bands with spin–orbit coupling, as our own script fitted them to its levels and r²SCAN's", "program": "The DFT code and BoltzTraP2 26.3.1", "known_error": "In our only tests with gaps over 1 eV in r²SCAN, on three oxides and TiCoSb, whose gaps reach 2.2 eV, it fell short of all 14 measured coefficients, typically by a third."}, "notes": ["BoltzTraP2 interpolated the bands from 131 k-points that symmetry leaves distinct, and misses further points near the edges by about 2 meV.", "Each mass is that of one parabolic band with as many electrons and the same conductivity or Seebeck coefficient.", "The values without an axis are for grains of all orientations side by side.", "While one sign of carrier conducts, the coefficient depends on how the relaxation time changes with energy, and not on its length. The second set of values has scattering in proportion to the density of states, which in doped crystals missed measurements by more, nearly always falling short, and sometimes had the wrong sign.", "Doping only moves the Fermi level in the static crystal's bands, which is crude at 10²¹ per cm³. Phonon drag and polarons are left out, and whether the crystal can be so doped or so heated isn't calculated.", "The remaining notes are on the crystal's structure and ground state.", "The gap in r²SCAN is typically 20 to 30% too narrow, by our tests."], "caution": "The crystal's structure or ground state is in some doubt; see the notes after the results.", "values": {"net_doping_per_cm3": [1e+18, 1e+19, 1e+20, 1e+21], "seebeck_coefficient_microvolt_per_K": {"300 K": [-447, -254, -98, -60], "600 K": [-560, -365, -191, -116], "900 K": [-668, -471, -287, -166]}, "seebeck_coefficient_with_scattering_by_density_of_states_microvolt_per_K": {"300 K": [-387, -198, -52, 44], "600 K": [-484, -288, -112, 8], "900 K": [-560, -363, -175, -27]}, "seebeck_coefficient_by_axis_microvolt_per_K": {"a": {"300 K": [-443, -250, -94, -84], "600 K": [-561, -366, -196, -149], "900 K": [-688, -492, -311, -198]}, "c": {"300 K": [-451, -259, -102, -35], "600 K": [-559, -363, -185, -76], "900 K": [-645, -448, -260, -120]}}, "conductivity_over_relaxation_time_1e18_per_ohm_m_s": {"300 K": [0.039, 0.39, 3.5, 22], "600 K": [0.033, 0.33, 3.0, 19], "900 K": [0.024, 0.24, 2.2, 15]}, "conductivity_over_relaxation_time_by_axis_1e18_per_ohm_m_s": {"a": {"300 K": [0.03, 0.3, 2.6, 16], "600 K": [0.025, 0.25, 2.2, 15], "900 K": [0.019, 0.19, 1.8, 14]}, "c": {"300 K": [0.057, 0.57, 5.3, 33], "600 K": [0.05, 0.49, 4.6, 25], "900 K": [0.034, 0.34, 3.1, 19]}}, "fermi_level_above_the_conduction_band_bottom_eV": {"300 K": [-0.07, 0.0, 0.1, 0.31], "600 K": [-0.2, -0.08, 0.06, 0.26], "900 K": [-0.38, -0.2, -0.02, 0.21]}, "conductivity_mass_in_electron_masses": {"300 K": [0.72, 0.73, 0.81, 1.3], "600 K": [0.85, 0.86, 0.94, 1.5], "900 K": [1.2, 1.2, 1.3, 1.8]}, "seebeck_mass_in_electron_masses": {"300 K": [0.7, 0.7, 0.75, 2.0], "600 K": [0.84, 0.85, 0.95, 2.2], "900 K": [1.3, 1.3, 1.4, 2.4]}, "highest_power_factor_over_relaxation_time_1e10_W_per_m_K2_s": {"300 K": 7.7, "600 K": 25, "900 K": 43}, "doping_at_that_power_factor_per_cm3": {"300 K": 1e+21, "600 K": 1e+21, "900 K": 1e+21}, "seebeck_coefficient_at_that_power_factor_microvolt_per_K": {"300 K": -60, "600 K": -116, "900 K": -166}, "with_a_coefficient_of_at_least_100_microvolt_per_K": {"highest_power_factor_over_relaxation_time_1e10_W_per_m_K2_s": {"300 K": 3.4}, "doping_at_that_power_factor_per_cm3": {"300 K": 6e+19}, "seebeck_coefficient_at_that_power_factor_microvolt_per_K": {"300 K": -129}}, "gap_of_these_bands_eV": 6.31}, "structure": {"origin_choice": 2, "cell": {"a": 6.712, "c": 6.276}, "sites": [["Zr", "4a", 0, 0.75, 0.125], ["Ge", "4b", 0, 0.25, 0.375], ["O", "16h", 0, 0.0626, 0.1828]], "relaxed_in": "r²SCAN", "starting_structure": "a calculated one from the Open Quantum Materials Database"}, "ground_state": {"method": "r²SCAN", "program": "dft", "energy_above_hull_meV_per_atom": 20, "magnetic_order": "none"}, "notes_on_the_results": {"notes": ["The bands are r²SCAN's, corrected by a fit to HSE06's own levels at 44 k-points. Near the edges the fit misses a point that is left out of it by about 5 meV, on average.", "The bands have a gap of 6.31 eV, against a gap of 5.12 eV in r²SCAN with spin–orbit coupling.", "Within 0.3 eV of their bottom, the conduction bands have minima at Γ (one valley).", "The highest power factor is sought among the dopings of 10¹⁷ to 10²¹ per cm³ that give the coefficient the carriers' own sign, and leave the Fermi level within 0.5 eV of the gap. At 300, 600 and 900 K it is still rising at one of those limits. At 300 K its coefficient is under 100 μV/K in size, so the carriers' own conduction of heat would leave a poor thermoelectric.", "The remaining notes are on the crystal's structure and ground state.", "The crystal lies 20 meV per atom above another structure of this formula, a measured one (COD 1542115) in space group I4_1/a."]}, "run_times": {"this_property": ["r²SCAN+SOC single point with band energies, 3 runs (12 atoms, 4×4×4 k-mesh): from 8 s (bands at 16 k-points) to 18 s (bands at 95 k-points) on 16 vCPUs (AMD EPYC), summing to 37 s.", "r²SCAN+SOC single point with band energies, 3 runs (12 atoms, 4×4×4 k-mesh): from 11 s (bands at 6 k-points) to 14 s (bands at 11 k-points) on 4 vCPUs (AMD EPYC), summing to 38 s.", "Gaussian-process model of a hybrid's correction to the bands, 3 runs: 2 s each on 4 vCPUs (AMD EPYC), summing to 6 s.", "HSE06+SOC single point with band energies, 2 runs (12 atoms, 3×3×3 k-mesh, light settings): 54 s (bands at 17 k-points) and 57 s (bands at 21 k-points) on 16 vCPUs (AMD EPYC).", "BoltzTraP2, band interpolation and Boltzmann transport (12 atoms, 13 bands, 131 irreducible k-points): 9 s on 4 vCPUs (AMD EPYC).", "BoltzTraP2, band interpolation and search for valleys (12 atoms, 13 bands, 131 irreducible k-points): 4 s on 4 vCPUs (AMD EPYC).", "Together these used 43 vCPU-minutes."]}}